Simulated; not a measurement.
{"formula": "Sr3In8", "space_group": "Immm", "property": "relaxed structure and formation energy", "method": {"name": "r²SCAN", "program": "dft", "known_error": "On alloys and other crystals with few anions or none in our tests, it missed measured formation enthalpies by 0.05 eV per atom and volumes by 1.5% on average. Its competing phases and elements may have used any of our builds. Put on one zero, their energies agreed within 0.13 meV per atom in nine of ten, but about one magnetic run in fifty ended in another state."}, "notes": ["A learned potential took the relaxation's first steps, and DFT finished it. No distortion of lower symmetry was looked for, except any that an order of spins or orbitals brings, so the crystal may be unstable against one.", "The hull is built from a list of measured and predicted phases of these elements, in the same method. Most of those were relaxed by a learned potential and then loosely by DFT, which in a few left the potential's cell as it was.", "The states at the Fermi level are averaged over about 0.1 eV.", "A label such as Sr1 counts that element's sites, in the structure's order.", "The formation energy is relative to fcc Sr (ferromagnetic in r²SCAN, unlike the real metal; the moments lower that metal by about 8 meV per Sr atom) and tetragonal In.", "Our list of phases has no other structure of this formula, so none was compared."], "structure": {"cell": {"a": 4.785, "b": 4.868, "c": 29.049}, "sites": [["Sr", "2a", 0, 0, 0], ["Sr", "4j", 0.5, 0, 0.3542], ["In", "4i", 0, 0, 0.2507], ["In", "4i", 0, 0, 0.4519], ["In", "4j", 0.5, 0, 0.0945], ["In", "4j", 0.5, 0, 0.1907]], "relaxed_in": "r²SCAN", "before_relaxation": {"source": "a calculated one from the Open Quantum Materials Database", "space_group": "Immm", "cell": {"a": 4.674, "b": 4.915, "c": 29.246}, "sites": [["Sr", "2a", 0, 0, 0], ["Sr", "4j", 0.5, 0, 0.3538], ["In", "4i", 0, 0, 0.2514], ["In", "4i", 0, 0, 0.4519], ["In", "4j", 0.5, 0, 0.0941], ["In", "4j", 0.5, 0, 0.1899]]}}, "values": {"formation_energy_eV_per_atom": -0.488, "energy_above_hull_meV_per_atom": 36, "cohesive_energy_eV_per_atom": 2.72, "band_gap_eV": 0.0, "states_at_fermi_level_per_eV_per_atom": 0.37, "unenhanced_sommerfeld_coefficient_mJ_per_K2_per_mol_of_atoms": 0.87, "density_g_per_cm3": 5.8, "volume_Å3_per_atom": 30.76, "magnetic_order": "none", "dimensions_of_bonding": 3, "is_polar": false, "nearest_neighbours_Å": {"In–In": 2.78, "Sr–In": 3.64}, "neighbours": {"Sr1": "12 In (4 at 3.64 and 8 at 3.69 Å)", "Sr2": "14 In at 3.65 to 3.90 Å", "In1": "8 In (2 at 2.96, 2 at 2.97 and 4 at 3.41 Å) and 4 Sr (2 at 3.84 and 2 at 3.90 Å) [distorted cuboctahedron]", "In2": "3 In (2 at 2.78 and 1 at 2.80 Å) and 6 Sr (4 at 3.69 and 2 at 3.71 Å)", "In3": "3 In (2 at 2.78 and 1 at 2.79 Å) and 6 Sr (2 at 3.64 and 4 at 3.72 Å)", "In4": "5 In (1 at 2.79, 2 at 2.96 and 2 at 2.97 Å) and 4 Sr at 3.65 Å"}, "lowest_mixture_of_other_formulas": [{"formula": "SrIn2", "space_group": "P6_3/mmc", "share_of_atoms": 0.545, "formation_energy_eV_per_atom": -0.621, "structure_is_from": "the Materials Project"}, {"formula": "SrIn4", "space_group": "I4/mmm", "share_of_atoms": 0.455, "formation_energy_eV_per_atom": -0.407, "structure_is_from": "the Materials Project"}], "energy_above_that_mixture_meV_per_atom": 36}, "notes_on_the_results": {"notes": ["The relaxed crystal is itself among the listed phases, one from OQMD.", "No moments survive from a start with parallel spins."]}, "run_times": {"relaxation_and_ground_state": ["The learned potential PET-MAD, first guess at the structure, which DFT may not use (11 atoms): 14 s on 4 vCPUs (AMD EPYC).", "r²SCAN single point, 4 runs (11 atoms): from 11 s (96 k-points, light settings) to 25 s (256 k-points) on 4 vCPUs (AMD EPYC), summing to 78 s.", "r²SCAN relaxation, 2 runs (11 atoms): 14 s (120 k-points, 7 steps) and 18 s (256 k-points, 5 steps) on 16 vCPUs (AMD EPYC).", "r²SCAN single point with band energies (11 atoms, 128 k-points, bands at 156 k-points): 21 s on 16 vCPUs (AMD EPYC).", "Together these used 20 vCPU-minutes."]}}